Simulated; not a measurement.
{"formula": "CeRhGa", "space_group": "Pnma", "property": "orbital make-up of the electronic states", "method": {"name": "r²SCAN, with Löwdin's projections of the states", "program": "our DFT code", "known_error": "In our tests on 61 crystals, our DFT code and VASP agreed within 0.05 eV on a centre and 1 point on a share nine times in ten, but another choice of orbitals often changes a share by 10 to 60% of itself, and typically moves a centre by 0.1 eV, or by 0.3 for an early metal's d and 0.7 for a metal's p."}, "notes": ["Our DFT code projects the states on free atoms' orbitals, made orthogonal by Löwdin's method, and our own script averages over energy, so counts and shares are approximate.", "A shell's centre is the mean energy of the middle 80% of its filled states, over all its element's atoms, and its marks are the means around their 10% and 90% points. Its count includes its share of the bonds, so a formally empty shell has one too.", "Energies are from the Fermi level, and states are counted down to −12 eV, or −17 for Ce 5d, Ga 4s and Ga 4p. A shell may have gaps between its marks, so its centre is a mean and needn't be a level. Weight in a distant band can pull a mark far out, and the centre too.", "Densities of states are of both spins, and are converged to about 5%, except beside narrow peaks and in dips. Those at the Fermi level are averaged over about 0.1 eV, so beside a steep edge they take in its tail.", "The rest of the states lies in shells that aren't named, such as most elements' outer s, or in no orbital, as between the atoms. Most metals' empty p shells aren't projected on, so their neighbours' counts and shares take in part of that weight.", "The d shell of Ce is wide enough to take in part of the neighbours' states, so its weight in the filled states and at the Fermi level can be too high.", "These states are calculated without spin–orbit coupling, which would split Ce 4f.", "The remaining notes are on the crystal's structure and ground state.", "r²SCAN leaves the 4f electron of trivalent Ce at the Fermi level, which can make an insulator a metal. A partly filled 4f shell has several states in r²SCAN, and a calculation can end in one that is up to 0.1 eV per atom above the lowest.", "r²SCAN can give a metal moments that are too large, or that the real one lacks, and can choose the wrong order."], "caution": "The crystal's structure or ground state is in some doubt; see the notes after the results.", "values": {"filled_shells": {"Ce 5d": {"electrons_per_atom": 2.3, "centre_eV": -2.38, "lower_mark_eV": -6.0, "upper_mark_eV": -0.4}, "Ce 4f": {"electrons_per_atom": 1.1, "centre_eV": -0.41, "lower_mark_eV": -2.2, "upper_mark_eV": 0.0}, "Rh 4d": {"electrons_per_atom": 8.3, "centre_eV": -2.62, "lower_mark_eV": -3.9, "upper_mark_eV": -1.4}, "Ga 4s": {"electrons_per_atom": 1.1, "centre_eV": -6.64, "lower_mark_eV": -7.4, "upper_mark_eV": -2.7}, "Ga 4p": {"electrons_per_atom": 1.9, "centre_eV": -2.5, "lower_mark_eV": -4.0, "upper_mark_eV": -0.4}}, "states_at_the_fermi_level_per_eV_per_atom": 1.29, "mean_states_per_eV_per_atom_in_ranges_from_the_fermi_level": {"−1.5 to 0 eV": 0.78, "−0.3 to 0 eV": 1.32, "0 to 0.3 eV": 0.81, "0 to 1.5 eV": 2.15}, "shares_at_the_fermi_level_percent": {"Ce 4f": 61, "Ce 5d": 16, "Ga 4p": 11, "Rh 4d": 8, "Ga 4s": 1, "the rest": 3}, "states_at_the_fermi_level_per_eV_per_atom_of_its_element": {"Ce 5d": 0.62, "Ce 4f": 2.37, "Rh 4d": 0.32, "Ga 4s": 0.029, "Ga 4p": 0.43}}, "structure": {"cell": {"a": 7.395, "b": 4.652, "c": 6.929}, "sites": [["Ce", "4c", 0.03, 0.25, 0.181], ["Rh", "4c", 0.3506, 0.25, 0.9377], ["Ga", "4c", 0.1904, 0.25, 0.6116]], "relaxed_in": "r²SCAN", "starting_structure": "a calculated one from the Materials Project"}, "ground_state": {"method": "r²SCAN", "program": "our DFT code", "energy_above_hull_meV_per_atom": 25, "magnetic_order": "ferromagnetic", "kind_of_order_is_decided_in_this_method": false}, "notes_on_the_results": {"notes": ["Within 1.5 eV of the Fermi level the density of states, per eV and atom and averaged over about 0.1 eV, is highest (4.82) at the upper end of that range. Within 1.5 eV of the Fermi level it is lowest (0.55) at −1.05 eV.", "The remaining notes are on the crystal's structure and ground state.", "The crystal lies 25 meV per atom above another structure of this formula, one from our own calculations in space group Pnma too but with its atoms arranged differently.", "The magnetic order is undecided, since the lowest states are too close to rank with confidence."]}, "run_times": {"this_property": ["Our DFT code, r²SCAN single point with density of states (12 atoms, 200 k-points, 1,260-point k-mesh for the density of states, spin-polarised): 5.0 min on 16 vCPUs (AMD EPYC)."]}}